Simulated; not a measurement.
{"series": "Bi through openings in monolayer 1T-PtS₂", "what_changes": "the opening", "about": "These values are gathered from the members' own records, and the series may have further members that aren't given here. A pair of members is compared in the methods that have both. The methods disagree on it if two put it in opposite orders, each by more than any stated margin, and it's otherwise too close to tell if one is within that margin. Signs are counted likewise. A percentage is null where the mean size is within the margin. Agreement between methods doesn't show that they're right.", "quantities": [{"quantity": "the barrier for one neutral atom to pass through, from where it lands on the upper face (0 where it falls into the opening; a low one can hide a deep trap, as it leaves out the energy to get away), in eV", "methods_and_checks": ["Plane-wave PAW DFT in our DFT code, on a neutral, free-standing sheet. r²SCAN+rVV10 (in TaS₂ and NbS₂, rev-vdW-DF2) relaxed the minima and paths, which the learned potential PET-MAD-S 1.6 proposed, and the other functionals are single points at its structures. The barriers are unchecked, as we found no measured one for a metal's passage through a known opening. Against related measurements, mostly on supported sheets or bulk crystals, r²SCAN+rVV10 missed two of our marks. Taking a top under the free atom's energy plus 0.3 eV as passable, it gave 4 of 5 reported outcomes (3 of them inferred with DFT's help), but not the only one that was blocked, Au at bilayer silica. For K on graphene it gave a binding 46% (0.46 eV) stronger, and a height just over 7% lower, than those on graphite, against marks of 25% and 7%. It met our marks on 6 bond lengths in graphene's holes (1.2% off on average; 4 are EXAFS fits of N-doped carbon powders) and on adatoms' sites and magnetism (5 of 6 right, but not Co's site). The search can miss a lower path or minimum. A second one, with other random starts and twice the effort, moved 5 of 58 random cases' barriers by over 0.1 eV: one down by 0.4 eV (53%), and four up by 8 to 14%. Another learned potential led DFT to a barrier over 0.1 eV lower in 2 of 27 (by 4 to 5%), and to such a deeper minimum in 1 of 28 (by 7% of its binding). Cells about twice as large moved 10 barriers by 0.05 eV on average (1.5% of their mean, but 45% of the smallest), and their binding energies by up to 7%, though the cases that depend most on the k-mesh weren't among them. In 4 cases VASP, on the same structures, differed by up to 0.02 eV in the barrier (at most 8%) and up to 0.13 eV in the binding energy (29% of that one)."], "members": [{"member": "no defect", "note": "The finer k-mesh moved r²SCAN+rVV10's binding energy from 0.89 to 0.68 eV, so it probably depends on the cell's size too.", "r²SCAN+rVV10": 2.95, "HSE06+rVV10": 3.14, "rev-vdW-DF2": 2.64, "RPBE": 2.4}, {"member": "one S vacancy in the upper face", "note": "The finer k-mesh moved r²SCAN+rVV10's binding energy from 2.93 to 3.23 eV, so it probably depends on the cell's size too. The finer k-mesh moved r²SCAN+rVV10's barrier from 2.90 to 3.15 eV, so it probably depends on the cell's size too.", "r²SCAN+rVV10": 3.15, "HSE06+rVV10": 3.29, "rev-vdW-DF2": 2.84, "RPBE": 2.7}, {"member": "two S vacancies, one in each face and as close as they can be", "note": "In r²SCAN+rVV10 the opening holds the atom 2.9 eV more tightly than the perfect sheet does, so getting away costs more than passing. The finer k-mesh moved r²SCAN+rVV10's binding energy from 3.31 to 3.58 eV, so it probably depends on the cell's size too. ", "r²SCAN+rVV10": 2.17, "HSE06+rVV10": 2.06, "rev-vdW-DF2": 2.21, "RPBE": 2.22}], "agreement": {"margin": 0.1, "all methods": {"on_each_member's_sign": {"agree": 3, "disagree": 0}, "on_each_pair's_order": {"agree": 3, "disagree": 0}}, "HSE06+rVV10 against r²SCAN+rVV10": {"on_each_member's_sign": {"agree": 3, "disagree": 0}, "on_each_pair's_order": {"agree": 3, "disagree": 0}, "mean_difference": 0.0733, "mean_absolute_difference_as_percent_of_the_mean_size": 5.3, "mean_absolute_difference_in_changes_between_members_as_percent_of_their_mean_size": 30.6}, "rev-vdW-DF2 against r²SCAN+rVV10": {"on_each_member's_sign": {"agree": 3, "disagree": 0}, "on_each_pair's_order": {"agree": 3, "disagree": 0}, "mean_difference": -0.193, "mean_absolute_difference_as_percent_of_the_mean_size": 8.0, "mean_absolute_difference_in_changes_between_members_as_percent_of_their_mean_size": 35.7}, "RPBE against r²SCAN+rVV10": {"on_each_member's_sign": {"agree": 3, "disagree": 0}, "on_each_pair's_order": {"agree": 3, "disagree": 0}, "mean_difference": -0.317, "mean_absolute_difference_as_percent_of_the_mean_size": 12.7, "mean_absolute_difference_in_changes_between_members_as_percent_of_their_mean_size": 61.2}}}, {"quantity": "the atom's binding energy in the deepest minimum that was found at the opening with the sheet's atoms in their places, from the free atom (positive where it binds), in eV", "methods_and_checks": ["Plane-wave PAW DFT in our DFT code, on a neutral, free-standing sheet. r²SCAN+rVV10 (in TaS₂ and NbS₂, rev-vdW-DF2) relaxed the minima and paths, which the learned potential PET-MAD-S 1.6 proposed, and the other functionals are single points at its structures. The barriers are unchecked, as we found no measured one for a metal's passage through a known opening. Against related measurements, mostly on supported sheets or bulk crystals, r²SCAN+rVV10 missed two of our marks. Taking a top under the free atom's energy plus 0.3 eV as passable, it gave 4 of 5 reported outcomes (3 of them inferred with DFT's help), but not the only one that was blocked, Au at bilayer silica. For K on graphene it gave a binding 46% (0.46 eV) stronger, and a height just over 7% lower, than those on graphite, against marks of 25% and 7%. It met our marks on 6 bond lengths in graphene's holes (1.2% off on average; 4 are EXAFS fits of N-doped carbon powders) and on adatoms' sites and magnetism (5 of 6 right, but not Co's site). The search can miss a lower path or minimum. A second one, with other random starts and twice the effort, moved 5 of 58 random cases' barriers by over 0.1 eV: one down by 0.4 eV (53%), and four up by 8 to 14%. Another learned potential led DFT to a barrier over 0.1 eV lower in 2 of 27 (by 4 to 5%), and to such a deeper minimum in 1 of 28 (by 7% of its binding). Cells about twice as large moved 10 barriers by 0.05 eV on average (1.5% of their mean, but 45% of the smallest), and their binding energies by up to 7%, though the cases that depend most on the k-mesh weren't among them. In 4 cases VASP, on the same structures, differed by up to 0.02 eV in the barrier (at most 8%) and up to 0.13 eV in the binding energy (29% of that one)."], "members": [{"member": "no defect", "note": "The finer k-mesh moved r²SCAN+rVV10's binding energy from 0.89 to 0.68 eV, so it probably depends on the cell's size too.", "r²SCAN+rVV10": 0.68, "HSE06+rVV10": 0.89, "rev-vdW-DF2": 0.97, "RPBE": 0.08}, {"member": "one S vacancy in the upper face", "note": "The finer k-mesh moved r²SCAN+rVV10's binding energy from 2.93 to 3.23 eV, so it probably depends on the cell's size too. The finer k-mesh moved r²SCAN+rVV10's barrier from 2.90 to 3.15 eV, so it probably depends on the cell's size too.", "r²SCAN+rVV10": 3.23, "HSE06+rVV10": 3.59, "rev-vdW-DF2": 3.23, "RPBE": 2.16}, {"member": "two S vacancies, one in each face and as close as they can be", "note": "The finer k-mesh moved r²SCAN+rVV10's binding energy from 3.31 to 3.58 eV, so it probably depends on the cell's size too. ", "r²SCAN+rVV10": 3.58, "HSE06+rVV10": 3.97, "rev-vdW-DF2": 3.54, "RPBE": 2.52}], "agreement": {"margin": 0.1, "all methods": {"on_each_member's_sign": {"agree": 2, "disagree": 0, "too_close_to_tell": 1}, "on_each_pair's_order": {"agree": 3, "disagree": 0}}, "HSE06+rVV10 against r²SCAN+rVV10": {"on_each_member's_sign": {"agree": 3, "disagree": 0}, "on_each_pair's_order": {"agree": 3, "disagree": 0}, "mean_difference": 0.32, "mean_absolute_difference_as_percent_of_the_mean_size": 12.8, "mean_absolute_difference_in_changes_between_members_as_percent_of_their_mean_size": 6.2}, "rev-vdW-DF2 against r²SCAN+rVV10": {"on_each_member's_sign": {"agree": 3, "disagree": 0}, "on_each_pair's_order": {"agree": 3, "disagree": 0}, "mean_difference": 0.0833, "mean_absolute_difference_as_percent_of_the_mean_size": 4.4, "mean_absolute_difference_in_changes_between_members_as_percent_of_their_mean_size": 11.4}, "RPBE against r²SCAN+rVV10": {"on_each_member's_sign": {"agree": 2, "disagree": 0, "too_close_to_tell": 1}, "on_each_pair's_order": {"agree": 3, "disagree": 0}, "mean_difference": -0.91, "mean_absolute_difference_as_percent_of_the_mean_size": 36.4, "mean_absolute_difference_in_changes_between_members_as_percent_of_their_mean_size": 16.2}}}]}